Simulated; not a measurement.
{"formula": "RuOF2", "space_group": "P2_1/c", "property": "relaxed structure and formation energy", "method": {"name": "r²SCAN", "program": "dft", "known_error": "On oxides and halides in our tests, it missed measured formation enthalpies by 0.07 eV per atom and volumes by 1% on average. Its competing phases and elements may have used any of our builds. Put on one zero, their energies agreed within 0.13 meV per atom in nine of ten, but about one magnetic run in fifty ended in another state."}, "notes": ["A learned potential took the relaxation's first steps, and DFT finished it. No distortion of lower symmetry was looked for, except any that an order of spins or orbitals brings, so the crystal may be unstable against one.", "The hull is built from a list of measured and predicted phases of these elements, in the same method. Most of those were relaxed by a learned potential and then loosely by DFT, which in a few left the potential's cell as it was.", "In our tests the cohesive energies of 22 transition metals missed by 0.4 eV per atom on average, and a compound carries its elements' errors in proportion.", "A label such as F1 counts that element's sites, in the structure's order.", "The formation energy is relative to hcp Ru, O₂ molecules and F₂ molecules.", "Its gap is called direct or indirect in the zone of the magnetic cell, which is twice as large as the crystal's primitive cell and folds its bands.", "The calculation leaves out spin–orbit coupling, which is strong on Ru, and can change or remove the moments, and with them the order and any gap.", "r²SCAN can choose the wrong magnetic order, or give one to a crystal that really has none."], "caution": "Some of these results are doubtful; see the notes after them.", "structure": {"cell": {"a": 5.285, "b": 4.674, "c": 9.688, "beta": 120.58}, "sites": [["Ru", "4e", 0.1532, 0.0146, 0.394], ["O", "4e", 0.1467, 0.2164, 0.7599], ["F", "4e", 0.1514, 0.7183, 0.0752], ["F", "4e", 0.4875, 0.7115, 0.9123]], "relaxed_in": "r²SCAN", "before_relaxation": {"source": "a calculated one from the Alexandria database", "space_group": "Pnna", "cell": {"a": 5.386, "b": 4.864, "c": 8.437}, "sites": [["Ru", "4c", 0.25, 0, 0.108], ["O", "4d", 0.1207, 0.25, 0.25], ["F", "8e", 0.0761, 0.2059, 0.9175]]}}, "values": {"formation_energy_eV_per_atom": -1.602, "energy_above_hull_meV_per_atom": 55, "cohesive_energy_eV_per_atom": 4.33, "band_gap_eV": 0.57, "gap_is_direct": false, "least_direct_gap_eV": 0.65, "density_g_per_cm3": 5.0, "volume_Å3_per_atom": 12.88, "magnetic_order": "antiferromagnetic", "kind_of_order_is_decided_in_this_method": true, "net_moment_μB_per_formula_unit": 0.0, "dimensions_of_bonding": 3, "is_polar": false, "nearest_neighbours_Å": {"Ru–O": 1.8, "Ru–F": 1.99}, "neighbours": {"Ru": "2 O at 1.80 and 1.87 Å and 4 F at 1.99 to 2.09 Å [RuO₂F₄ octahedron, uneven bonds, angles 77 to 98°]", "O": "2 Ru at 1.80 and 1.87 Å (133° apart)", "F1": "2 Ru at 2.02 and 2.07 Å (103° apart)", "F2": "2 Ru at 1.99 and 2.09 Å (102° apart)"}, "shortest_distances_of_other_pairs_Å": {"Ru–Ru": 3.16}, "lowest_mixture_of_other_formulas": [{"formula": "Ru2O2F3", "space_group": "C2/c", "share_of_atoms": 0.583, "formation_energy_eV_per_atom": -1.622, "structure_is_by_analogy": true}, {"formula": "RuOF3", "space_group": "P2_12_12_1", "share_of_atoms": 0.417, "formation_energy_eV_per_atom": -1.704, "structure_is_by_analogy": true}], "energy_above_that_mixture_meV_per_atom": 55}, "notes_on_the_results": {"notes": ["The crystal's relaxation began in space group Pnna with 16 atoms in the primitive cell, and didn't keep that symmetry.", "Through its 2 O and 4 F, Ru shares edges with 2 Ru, and corners with 2 Ru (Ru–O–Ru 133°).", "Another structure of this formula, one from OQMD in space group Immm, lies 34 meV per atom below the crystal. That structure has a formation energy of −1.635 eV per atom and 12.4 Å³ per atom, and is listed with 4 atoms in its primitive cell. On its own mesh of k-points, that structure's gap is 0.8 eV in r²SCAN (a full calculation may find another magnetic order, and a gap that differs by about 1 eV).", "Against the structure on which the magnetic orders were first compared, the lowest one's relaxation strains the crystal by up to 2.6% and shifts atoms by up to 0.19 Å.", "Without a U, the gap in r²SCAN of a compound with moments on an open d shell can be several times too narrow."]}, "run_times": {"relaxation_and_ground_state": ["The learned potential PET-MAD, first guess at the structure, which DFT may not use (16 atoms): 17 s on 4 vCPUs (AMD EPYC).", "r²SCAN single point, 8 runs (16 atoms): from 12 s (144 k-points, light settings) to 31 s (144 k-points, spin-polarised, light settings) on 4 vCPUs (AMD EPYC), summing to 2.7 min.", "r²SCAN single point, 21 runs (spin-polarised): from 9 s (16 atoms, 150 k-points, light settings) to 57 s (16 atoms, 450 k-points) on 16 vCPUs (AMD EPYC), summing to 6.3 min.", "r²SCAN relaxation, 6 runs (spin-polarised): from 18 s (16 atoms, 90 k-points, 6 steps) to 38 s (16 atoms, 180 k-points, 6 steps) on 16 vCPUs (AMD EPYC), summing to 2.6 min.", "r²SCAN single point (16 atoms, 144 k-points, spin-polarised, light settings): 16 s on 16 vCPUs (AMD EPYC).", "r²SCAN single point with band energies, 2 runs (32 atoms, 96 k-points, spin-polarised): 35 s (bands at 47 k-points) and 47 s (bands at 125 k-points) on 16 vCPUs (AMD EPYC).", "Together these used 3.0 vCPU-hours."]}}